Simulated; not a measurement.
{"formula": "RbEr(SeO3)Cl2", "space_group": "P2_1/c", "property": "Bader charges", "method": {"name": "r²SCAN, with Bader's analysis of the density", "program": "our DFT code", "known_error": "In our tests on ten compounds of lanthanides with 4f in the core, our DFT code's charge on the lanthanide was 0.03 to 0.08 e higher than VASP's, and no other element's differed by more."}, "notes": ["A Bader charge is not an oxidation state: in a salt it's usually smaller, and in an alloy it also counts how the atoms share the space.", "Our own script averages the atoms' charges, and gives any maximum of the density on a bond between two like atoms of a non-metal or metalloid to those atoms.", "The remaining notes are on the crystal's structure and ground state.", "Er is calculated as trivalent, with its 4f electrons held in the core, so their moment and levels are left out. Its PAW file is pslibrary's, regenerated with an added f projector that was set by agreement with VASP.", "The gap in r²SCAN is usually too narrow, but the 4f levels that are left out, above all Pr's and Tb's, can really lie inside a wide gap, and make the real one narrower still."], "structure": {"cell": {"a": 6.533, "b": 6.915, "c": 17.371, "beta": 104.96}, "sites": [["Rb", "4e", 0.2368, 0.1975, 0.0595], ["Er", "4e", 0.1371, 0.6494, 0.2591], ["Se", "4e", 0.3691, 0.154, 0.2945], ["Cl", "4e", 0.1036, 0.6569, 0.1059], ["Cl", "4e", 0.2417, 0.6321, 0.4151], ["O", "4e", 0.1803, 0.1742, 0.7562], ["O", "4e", 0.1859, 0.527, 0.7648], ["O", "4e", 0.4922, 0.6462, 0.274]], "relaxed_in": "r²SCAN", "starting_structure": "a calculated one from the Materials Project"}, "values": {"mean_charges_e": {"Rb": 0.89, "Er": 2.24, "Se": 2.1, "Cl": -0.79, "O": -1.22}, "mean_basin_volumes_Å3": {"Rb": 29.0, "Er": 12.9, "Se": 18.3, "Cl": 36.5, "O": 15.2}}, "ground_state": {"method": "r²SCAN", "program": "our DFT code", "energy_above_hull_meV_per_atom": 0, "magnetic_order_without_4f_moments": "none"}, "notes_on_the_results": {"notes": ["The basins leave out 6% of the cell, where the density is under 0.001 electrons per bohr³."]}, "run_times": {"this_property": ["Our DFT code, r²SCAN single point with Bader charges (32 atoms, 60 k-points): 28 s on 16 vCPUs (AMD EPYC)."]}}